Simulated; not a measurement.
{"material": "amorphous SiO₂/largely crystalline HfO₂ with an oxide layer of 50% Al and 50% Sn", "family": "dipole layers between amorphous silica and largely crystalline hafnia", "design": {"dopant": "Al", "codopant": "Sn", "share": 50}, "added_cations_1e14_per_cm2": {"Al": 3.63, "Sn": 3.63}, "method": "Learned potentials made this structure. NEP89 quenched the two films, and PET-MAD relaxed them, and then, with every mass set to 25 u, melted the middle of the stack at 5000 K, held it at 3200 K for 4.5 ps, cooled it to 1400 K in 9 ps and then to 100 K, and relaxed it. r²SCAN at 500 eV (PAW, Γ point, dipole correction) then relaxed it for up to 12 steps, towards 0.12 eV/Å. Atoms tagged 0 stayed where the potentials put them, and those tagged 2 moved as one body. The undoped stacks' and crystalline oxides' values were calculated beforehand in the DFT code, with the same PAW files. A threshold shift is the vacuum step of a blank, which is the same stack with a layer of HfO₂, less this stack's.", "check_against_measurements": "This method missed its check: for six elements, differences between mean shifts were 0.32 V off, where 0.25 was allowed and predicting no change gives 0.44. That supports a large change's direction, and not its size. The other quantities are unchecked. Measured with Al alone, in other stacks: +40 mV for each 10¹⁴/cm² (Suarez-Segovia et al., IEEE Electron Device Letters), and +0.12 V for 0.56 nm of its oxide (Zheng et al., IEEE Transactions on Electron Devices, 2022). No measured shift was compared for Sn.", "limits": "There is no silicon channel, gate metal or fixed charge, and the layer was put at the interface by hand. The potentials have no explicit long-range electrostatics. PET-MAD's energies favour large dipoles more than r²SCAN's do, so it probably exaggerates differences between layers. The slab's free faces can set its gap. The melt's height is fixed by an assumed volume for each oxide, which the added thickness mostly repeats.", "note": "This is one small glass. Its step scatters from glass to glass by 0.6 to 1.2 V, depending on the layer, so only the mean of many is a prediction. A state's shares are as the DFT code divides it among the atoms, and another division would give other shares.", "zero_of_the_shifts": "The blank only adds HfO₂ to HfO₂, which should shift nothing, yet its vacuum step lies 0.26 ± 0.05 V from that of the stack with no layer, for an unknown cause. So the zero of these shifts is unsure by about that much, and those from the blank were mostly more negative than the measured ones.", "threshold_shift_of_all_cells_V": {"mean": 0.034, "standard_error": 0.079, "cells": 118, "mean_from_the_stack_with_no_layer": 0.298}, "r2SCAN": {"vacuum_step_hafnia_less_silica_eV": -0.622, "slab_gap_eV": 3.56, "highest_filled_state_shares": {"O": 0.96, "Si": 0.01, "Hf": 0.02, "Sn": 0.01, "Al": 0.0}, "lowest_empty_state_shares": {"O": 0.53, "Si": 0.02, "Hf": 0.15, "Sn": 0.29, "Al": 0.01}, "threshold_shift_V": 0.168, "largest_force_left_eV_per_angstrom": 0.465, "dopants": {"Al": {"effective_coordination_number": 4.17, "oxygen_bond_angstrom": 1.807, "share_of_its_oxygens_on_Si": 0.41, "share_of_its_oxygens_on_Hf": 0.59}, "Sn": {"effective_coordination_number": 4.94, "oxygen_bond_angstrom": 2.016, "share_of_its_oxygens_on_Si": 0.48, "share_of_its_oxygens_on_Hf": 0.57}}, "Si_O_Si_bridges": 39, "oxygens_on_one_Si": 18, "O_O_bonds": 0}, "structure_from_the_learned_potentials": {"cell_angstrom": [10.5, 10.5, 29.0], "elements": "O O Si Si Si O O O Si O O Si O O Si O Si O Si Si O O O O O Si O Si O O O O Si O Si Si O O Si O O O O Si O O O O O O Si O O Si O O O O O O Si O Si O Si Si O O O Si Si O O O O O O O Hf O O Hf O Hf O Hf Hf O Hf O Hf Hf O O Hf O O O Hf O O O O O O Hf O O Hf O O Hf O O Hf O Hf O Hf O Hf Hf Hf O Hf O Hf O O O Hf O O O O O O O O O Hf O O Hf O O O O O O O Sn Al O O O Sn O O Al Sn O Al O Al Sn", "tags": "1110001110011001101110100001111000000010001001111010111100111110101110002211112111212211122112112221222112211121111121111221221112121211221111121111111111111111111111", "positions_angstrom": [[4.516, 8.734, 10.297], [8.507, 1.903, 10.642], [10.138, 7.527, 9.416], [5.177, 0.056, 6.837], [10.236, 8.836, 7.223], [8.065, 0.122, 8.536], [3.504, 4.815, 12.892], [1.948, 2.277, 10.452], [8.374, 9.974, 16.058], [1.141, 4.42, 7.617], [4.697, 5.555, 5.657], [2.458, 6.066, 12.885], [7.78, 8.758, 17.033], [2.021, 5.082, 5.252], [1.091, 3.98, 6.05], [10.231, 7.438, 11.058], [3.499, 8.409, 11.518], [6.965, 6.523, 6.8], [8.035, 0.408, 10.194], [4.572, 4.174, 9.275], [0.915, 6.551, 9.035], [5.476, 10.496, 8.4], [8.61, 6.916, 9.195], [4.266, 1.364, 6.438], [8.49, 2.088, 6.808], [3.159, 6.142, 5.782], [2.283, 10.496, 5.467], [5.119, 10.221, 9.927], [2.876, 1.41, 12.939], [4.022, 2.729, 8.797], [8.724, 6.224, 12.872], [9.384, 10.019, 6.427], [2.674, 8.983, 5.98], [4.204, 9.258, 6.558], [2.622, 1.268, 6.45], [8.585, 3.684, 6.464], [8.774, 4.814, 7.644], [2.877, 6.382, 7.37], [2.945, 1.644, 9.339], [6.706, 0.15, 6.231], [2.934, 7.616, 5.098], [1.292, 8.655, 6.812], [0.736, 3.981, 15.083], [8.154, 0.487, 6.958], [1.854, 2.555, 5.872], [8.837, 9.755, 10.995], [3.168, 4.996, 9.477], [3.741, 0.047, 18.011], [5.182, 4.149, 10.787], [9.471, 7.399, 7.03], [5.029, 4.368, 12.433], [7.084, 4.106, 5.873], [7.263, 6.624, 15.013], [10.469, 2.91, 14.148], [6.465, 0.152, 10.691], [10.31, 8.326, 13.592], [10.009, 3.853, 5.617], [5.543, 4.683, 8.02], [0.4, 0.778, 11.936], [9.584, 4.652, 11.024], [9.968, 5.941, 11.908], [7.544, 3.537, 17.853], [1.61, 1.831, 11.988], [2.164, 1.002, 8.01], [7.232, 6.522, 13.393], [2.068, 5.464, 8.433], [0.917, 5.705, 12.559], [3.806, 0.618, 10.243], [9.023, 3.146, 13.442], [8.352, 6.4, 7.663], [6.032, 5.204, 6.547], [10.206, 9.215, 8.804], [9.349, 3.322, 22.257], [1.843, 10.183, 21.638], [2.248, 1.792, 20.012], [0.011, 6.468, 16.018], [8.148, 0.931, 16.741], [7.729, 8.813, 20.229], [3.285, 8.583, 22.087], [10.055, 1.951, 20.14], [0.001, 1.5, 14.906], [0.663, 0.178, 19.835], [9.927, 8.667, 23.901], [5.846, 3.449, 21.046], [1.873, 1.588, 23.563], [3.054, 1.547, 21.9], [4.287, 2.068, 14.774], [4.983, 5.699, 20.986], [6.259, 6.822, 16.667], [4.102, 3.365, 22.053], [8.66, 1.404, 22.052], [3.619, 8.606, 18.0], [2.896, 8.147, 19.951], [6.784, 4.739, 22.797], [5.96, 10.483, 20.867], [2.119, 6.29, 17.925], [9.74, 7.017, 22.016], [7.186, 7.73, 23.828], [5.911, 6.603, 22.876], [5.362, 9.117, 19.246], [9.854, 10.158, 21.762], [1.478, 3.539, 21.763], [1.954, 8.635, 23.717], [6.806, 2.182, 22.131], [5.066, 2.31, 16.627], [0.6, 6.909, 23.477], [1.697, 6.798, 21.778], [1.229, 1.081, 17.999], [8.678, 5.045, 18.818], [2.476, 5.074, 20.066], [1.866, 5.014, 23.786], [3.404, 1.911, 18.023], [7.43, 1.157, 19.866], [7.326, 6.592, 18.463], [8.592, 1.751, 18.456], [7.668, 4.339, 20.344], [8.693, 5.226, 22.018], [4.667, 6.697, 18.346], [0.988, 3.468, 19.735], [5.225, 3.044, 13.335], [1.129, 6.854, 19.74], [2.997, 5.159, 22.077], [0.485, 3.371, 23.457], [1.936, 8.909, 16.882], [8.356, 8.526, 22.423], [9.869, 1.406, 23.745], [8.911, 8.501, 18.707], [10.233, 5.034, 20.33], [5.01, 8.278, 16.043], [7.353, 10.32, 22.421], [5.957, 7.321, 19.94], [9.89, 5.197, 23.798], [9.5, 10.425, 18.676], [5.37, 8.374, 21.639], [7.391, 6.791, 21.415], [2.692, 1.789, 15.998], [3.915, 6.75, 23.138], [4.281, 0.007, 22.325], [4.6, 0.199, 14.446], [0.348, 8.685, 19.671], [0.937, 7.982, 15.173], [4.84, 1.615, 20.337], [9.887, 6.703, 18.573], [0.661, 10.256, 23.351], [2.409, 6.908, 14.26], [6.654, 7.952, 12.913], [2.162, 9.353, 11.774], [4.735, 3.813, 18.791], [4.221, 8.913, 12.906], [2.271, 3.792, 17.924], [10.155, 3.808, 18.034], [5.808, 9.073, 14.294], [3.542, 5.206, 18.589], [5.502, 5.056, 16.426], [7.524, 9.952, 14.694], [9.99, 9.586, 16.043], [10.469, 9.39, 12.02], [6.195, 5.401, 12.835], [3.055, 6.887, 11.583], [9.213, 3.084, 11.698], [1.149, 0.389, 16.106], [1.844, 9.844, 14.525], [5.861, 3.681, 17.387], [0.846, 3.056, 12.702], [3.051, 10.189, 13.365], [0.926, 4.928, 16.762]]}, "structure_after_r2SCAN": {"cell_angstrom": [10.5, 10.5, 29.0], "elements": "O O Si Si Si O O O Si O O Si O O Si O Si O Si Si O O O O O Si O Si O O O O Si O Si Si O O Si O O O O Si O O O O O O Si O O Si O O O O O O Si O Si O Si Si O O O Si Si O O O O O O O Hf O O Hf O Hf O Hf Hf O Hf O Hf Hf O O Hf O O O Hf O O O O O O Hf O O Hf O O Hf O O Hf O Hf O Hf O Hf Hf Hf O Hf O Hf O O O Hf O O O O O O O O O Hf O O Hf O O O O O O O Sn Al O O O Sn O O Al Sn O Al O Al Sn", "tags": "1110001110011001101110100001111000000010001001111010111100111110101110002211112111212211122112112221222112211121111121111221221112121211221111121111111111111111111111", "positions_angstrom": [[4.465, 8.748, 10.19], [8.448, 1.953, 10.603], [10.135, 7.527, 9.384], [5.177, 0.056, 6.837], [10.236, 8.836, 7.223], [8.065, 0.122, 8.536], [3.471, 4.833, 12.86], [1.937, 2.424, 10.316], [8.291, 10.225, 15.758], [1.141, 4.42, 7.617], [4.697, 5.555, 5.657], [2.429, 6.09, 12.824], [7.611, 9.06, 16.735], [2.021, 5.082, 5.252], [1.091, 3.98, 6.05], [10.215, 7.482, 11.018], [3.457, 8.449, 11.425], [6.965, 6.523, 6.8], [7.994, 0.446, 10.188], [4.57, 4.169, 9.253], [0.917, 6.552, 9.025], [5.476, 10.496, 8.4], [8.598, 6.928, 9.184], [4.266, 1.364, 6.438], [8.49, 2.088, 6.808], [3.159, 6.142, 5.782], [2.283, 10.496, 5.467], [5.087, 10.242, 9.915], [2.736, 1.549, 12.776], [4.046, 2.73, 8.733], [8.699, 6.295, 12.829], [9.384, 10.019, 6.427], [2.674, 8.983, 5.98], [4.204, 9.258, 6.558], [2.622, 1.268, 6.45], [8.585, 3.684, 6.464], [8.774, 4.814, 7.644], [2.877, 6.382, 7.37], [2.95, 1.684, 9.301], [6.706, 0.15, 6.231], [2.934, 7.616, 5.098], [1.292, 8.655, 6.812], [0.687, 4.077, 14.814], [8.154, 0.487, 6.958], [1.854, 2.555, 5.872], [8.767, 9.779, 10.988], [3.167, 4.986, 9.467], [3.728, 0.28, 17.423], [5.163, 4.12, 10.758], [9.471, 7.399, 7.03], [5.0, 4.387, 12.388], [7.084, 4.106, 5.873], [7.196, 6.505, 14.968], [10.299, 3.012, 13.994], [6.419, 0.177, 10.696], [10.223, 8.416, 13.504], [10.009, 3.853, 5.617], [5.543, 4.683, 8.02], [0.412, 0.762, 11.581], [9.501, 4.749, 10.924], [9.924, 5.989, 11.845], [7.436, 3.922, 17.533], [1.499, 1.903, 11.794], [2.164, 1.002, 8.01], [7.194, 6.528, 13.343], [2.068, 5.464, 8.433], [0.901, 5.724, 12.44], [3.779, 0.656, 10.232], [8.848, 3.315, 13.354], [8.352, 6.4, 7.663], [6.032, 5.204, 6.547], [10.206, 9.215, 8.804], [9.172, 3.7, 21.991], [1.666, 10.561, 21.372], [1.923, 2.144, 19.822], [-0.109, 6.539, 15.772], [8.031, 1.208, 16.373], [7.568, 9.165, 19.937], [3.109, 8.961, 21.82], [9.757, 2.317, 19.844], [-0.136, 1.592, 14.719], [0.417, 0.51, 19.614], [9.751, 9.044, 23.635], [5.685, 4.043, 20.797], [1.697, 1.966, 23.297], [2.878, 1.924, 21.634], [4.233, 2.203, 14.775], [4.83, 6.106, 20.785], [6.073, 6.988, 16.462], [3.926, 3.743, 21.786], [8.484, 1.782, 21.786], [3.533, 8.892, 17.726], [2.725, 8.519, 19.661], [6.608, 5.117, 22.531], [5.752, 10.874, 20.558], [2.013, 6.504, 17.614], [9.563, 7.394, 21.75], [7.01, 8.108, 23.562], [5.734, 6.981, 22.61], [5.181, 9.483, 18.993], [9.677, 10.536, 21.495], [1.302, 3.916, 21.497], [1.778, 9.012, 23.45], [6.592, 2.489, 21.548], [4.938, 2.549, 16.639], [0.423, 7.287, 23.21], [1.52, 7.176, 21.512], [1.24, 1.155, 17.809], [8.591, 5.4, 18.503], [2.34, 5.431, 19.788], [1.69, 5.392, 23.52], [3.287, 2.005, 18.009], [6.997, 1.407, 19.267], [7.196, 6.928, 18.214], [8.326, 2.04, 18.103], [7.519, 4.78, 20.049], [8.517, 5.604, 21.752], [4.533, 7.036, 18.174], [0.82, 3.838, 19.493], [5.211, 3.089, 13.311], [1.008, 7.219, 19.418], [2.82, 5.537, 21.811], [0.309, 3.749, 23.191], [1.794, 9.077, 16.694], [8.18, 8.904, 22.157], [9.693, 1.784, 23.479], [8.758, 8.843, 18.404], [10.062, 5.404, 20.059], [4.933, 8.456, 15.781], [7.176, 10.698, 22.155], [5.836, 7.72, 19.69], [9.713, 5.575, 23.532], [9.31, 10.775, 18.409], [5.194, 8.752, 21.373], [7.219, 7.176, 21.177], [2.522, 2.008, 15.728], [3.739, 7.128, 22.872], [4.105, 0.385, 22.058], [4.526, 0.357, 14.316], [0.148, 9.022, 19.45], [0.864, 8.08, 15.049], [4.38, 1.774, 19.88], [9.769, 7.07, 18.273], [0.485, 10.634, 23.085], [2.34, 6.94, 14.198], [6.592, 7.958, 12.905], [2.1, 9.34, 11.65], [4.767, 4.251, 18.781], [4.206, 9.102, 12.737], [2.282, 3.991, 17.706], [10.101, 4.133, 17.763], [5.776, 9.281, 14.086], [3.452, 5.484, 18.296], [5.061, 5.304, 16.372], [7.508, 10.17, 14.348], [9.887, 9.759, 15.887], [10.45, 9.429, 11.915], [6.163, 5.437, 12.73], [3.096, 6.913, 11.565], [9.177, 3.174, 11.617], [1.1, 0.531, 15.887], [1.767, 9.946, 14.316], [5.7, 3.972, 17.276], [0.531, 3.04, 12.437], [3.006, 10.355, 13.205], [0.931, 5.059, 16.466]]}, "run_times": ["melt and quench of 2 cells with the learned potential PET-MAD, 64 runs (166 atoms): 2,218 to 4,771 s each on 4 vCPUs (AMD EPYC, Intel Xeon).", "r²SCAN relaxation, 128 runs (166 atoms): 93 to 1,556 s each on 16 vCPUs (AMD EPYC, Intel Xeon).", "HSE06 single point, 4 runs (166 atoms): 420 to 564 s each on 16 vCPUs (AMD EPYC)."]}